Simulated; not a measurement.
{"material": "amorphous Si₀.₅Y₀.₅O₁.₅N₀.₁₇ on GaN", "family": "amorphous insulators on GaN and silicon carbide", "design": {"channel": "GaN", "host": "Si", "guest": "Y", "share": 0.5, "nitrogen": 0.1}, "what": "one periodic stack of amorphous Si₀.₅Y₀.₅O₁.₅N₀.₁₇ and GaN(0001), with two interfaces", "formula": "Ga120Y22H18N128O74Si22", "method": "Quenched from the melt with the learned potential PET-MAD, and partly relaxed in r²SCAN with the channel's inner planes held. The barriers use this stack's line-up, HSE06 edges for the channel, and dielectric-dependent PBE0 edges for the vibrating glass. The channel is two mirrored halves, whose backs are capped with hydrogen and face each other across a gap.", "check_against_measurements": {"summary": "Barriers for holes were compared with 18 photoemission values from three groups, mostly of simple oxides on GaN. A change of insulator within one group's values was 0.63 eV off, against 1.03 eV for predicting no change, but among the metal oxides alone it was hardly better than predicting no change. Barriers for electrons failed the same check (1.6 eV off, no better than no change), and oxynitrides, the interface's own dipole and the other properties are unchecked.", "properties": {"barrier for holes": {"bar": "missed, with an error in a change of 0.63 eV, where 0.5 was allowed and predicting no change gives 1.03", "least_change_taken_as_resolved": "0.65 eV"}}, "failed": {"barrier for electrons": "an error in a change of 1.63 eV, against a bar of 0.50 and 1.60 for predicting no change"}}, "known_limit": "Against 12 measured cases on GaN and SiC, ten of this method's conduction edges were within about 0.8 eV, as often high as low. MgO's was about 3 eV too low, and that of an oxide of Al and Ti 1.5 eV too high. So a change in the barrier for electrons between insulators was no better than predicting none.", "caveats": ["By our own rule, a cell is partly crystallised if its cations' strongest Bragg peak is over half a perfect crystal's. Glassy ones have 0.15 to 0.4 of it, and some lie between.", "The hybrid's gaps of these glasses can miss those of real films by about 2 eV either way. Silica's is 9.9 eV against a measured 8.9 (Afanas'ev and Stesmans, 2000), and MgO's barriers on GaN are 2.3 eV for holes and 0.1 for electrons, against a measured 1.2 and 2.8 (Supardan and colleagues, 2019)."], "against_photoemission": "This very pair wasn't compared. In the check's SiO₂ on GaN, the barrier for holes is within 0.1 eV of the median of 2 series of measurements (whose values span 1.2 eV). Nitrogen moves the valence edge, and this design may miss by another amount.", "quench_ps": 13.8, "partly_crystallised": false, "strongest_bragg_peak_of_the_cations": 0.158, "barriers_ev": {"electrons": 2.032, "holes": 1.318}, "r2scan_gap_at_one_k_point_ev": 1.337, "largest_force_left_ev_angstrom": 0.074, "structure_from_learned_potential": {"lattice_angstrom": [[9.567, 5.524, 0.0], [-9.567, 5.524, 0.0], [0.0, 0.0, 46.646]], "sites_fractional": [["Ga", 0.9993, 0.5024, 0.5987], ["Ga", 0.1712, 0.8354, 0.6012], ["Ga", 0.0009, 0.9997, 0.6036], ["Ga", 0.1685, 0.331, 0.5988], ["Ga", 0.3209, 0.6569, 0.6035], ["Ga", 0.3381, 0.1657, 0.5991], ["Ga", 0.5023, 0.5031, 0.602], ["Ga", 0.6597, 0.8523, 0.6032], ["Ga", 0.5112, 0.9935, 0.6025], ["Ga", 0.6697, 0.3314, 0.5998], ["Ga", 0.8251, 0.6586, 0.6084], ["Ga", 0.833, 0.1648, 0.6031], ["N", 0.1654, 0.6674, 0.5869], ["N", 0.343, 0.0008, 0.588], ["N", 0.1662, 0.1629, 0.5872], ["N", 0.3327, 0.4978, 0.5879], ["N", 0.4851, 0.8185, 0.5863], ["N", 0.5052, 0.3377, 0.5874], ["N", 0.6677, 0.6775, 0.5917], ["N", 0.8369, 0.002, 0.5885], ["N", 0.67, 0.1658, 0.5869], ["N", 0.8319, 0.5028, 0.5869], ["N", 0.9967, 0.8298, 0.5913], ["N", 0.0013, 0.3332, 0.5879], ["Ga", 0.1678, 0.6673, 0.5456], ["Ga", 0.3355, 0.9997, 0.5461], ["Ga", 0.1658, 0.1654, 0.5455], ["Ga", 0.334, 0.5011, 0.5459], ["Ga", 0.498, 0.8312, 0.5456], ["Ga", 0.5013, 0.3345, 0.5456], ["Ga", 0.668, 0.6692, 0.5479], ["Ga", 0.8338, 0.0002, 0.5464], ["Ga", 0.667, 0.1661, 0.5457], ["Ga", 0.8328, 0.5013, 0.5458], ["Ga", 0.9983, 0.8318, 0.5476], ["Ga", 0.9993, 0.3327, 0.5457], ["N", 0.0, 0.5, 0.5321], ["N", 0.1667, 0.8333, 0.5321], ["N", 0.0, 0.0, 0.5321], ["N", 0.1667, 0.3333, 0.5321], ["N", 0.3333, 0.6667, 0.5321], ["N", 0.3333, 0.1667, 0.5321], ["N", 0.5, 0.5, 0.5321], ["N", 0.6667, 0.8333, 0.5321], ["N", 0.5, 0.0, 0.5321], ["N", 0.6667, 0.3333, 0.5321], ["N", 0.8333, 0.6667, 0.5321], ["N", 0.8333, 0.1667, 0.5321], ["Ga", 0.0, 0.5, 0.4901], ["Ga", 0.1667, 0.8333, 0.4901], ["Ga", 0.0, 0.0, 0.4901], ["Ga", 0.1667, 0.3333, 0.4901], ["Ga", 0.3333, 0.6667, 0.4901], ["Ga", 0.3333, 0.1667, 0.4901], ["Ga", 0.5, 0.5, 0.4901], ["Ga", 0.6667, 0.8333, 0.4901], ["Ga", 0.5, 0.0, 0.4901], ["Ga", 0.6667, 0.3333, 0.4901], ["Ga", 0.8333, 0.6667, 0.4901], ["Ga", 0.8333, 0.1667, 0.4901], ["N", 0.1667, 0.6667, 0.4764], ["N", 0.3333, 1.0, 0.4764], ["N", 0.1667, 0.1667, 0.4764], ["N", 0.3333, 0.5, 0.4764], ["N", 0.5, 0.8333, 0.4764], ["N", 0.5, 0.3333, 0.4764], ["N", 0.6667, 0.6667, 0.4764], ["N", 0.8333, 1.0, 0.4764], ["N", 0.6667, 0.1667, 0.4764], ["N", 0.8333, 0.5, 0.4764], ["N", 0.0, 0.8333, 0.4764], ["N", 1.0, 0.3333, 0.4764], ["Ga", 0.1667, 0.6667, 0.4345], ["Ga", 0.3333, 1.0, 0.4345], ["Ga", 0.1667, 0.1667, 0.4345], ["Ga", 0.3333, 0.5, 0.4345], ["Ga", 0.5, 0.8333, 0.4345], ["Ga", 0.5, 0.3333, 0.4345], ["Ga", 0.6667, 0.6667, 0.4345], ["Ga", 0.8333, 1.0, 0.4345], ["Ga", 0.6667, 0.1667, 0.4345], ["Ga", 0.8333, 0.5, 0.4345], ["Ga", 0.0, 0.8333, 0.4345], ["Ga", 1.0, 0.3333, 0.4345], ["N", 0.0, 0.5, 0.4207], ["N", 0.1667, 0.8333, 0.4207], ["N", 0.0, 0.0, 0.4207], ["N", 0.1667, 0.3333, 0.4207], ["N", 0.3333, 0.6667, 0.4207], ["N", 0.3333, 0.1667, 0.4207], ["N", 0.5, 0.5, 0.4207], ["N", 0.6667, 0.8333, 0.4207], ["N", 0.5, 0.0, 0.4207], ["N", 0.6667, 0.3333, 0.4207], ["N", 0.8333, 0.6667, 0.4207], ["N", 0.8333, 0.1667, 0.4207], ["Ga", 0.0, 0.5, 0.3788], ["Ga", 0.1667, 0.8333, 0.3788], ["Ga", 0.0, 0.0, 0.3788], ["Ga", 0.1667, 0.3333, 0.3788], ["Ga", 0.3333, 0.6667, 0.3788], ["Ga", 0.3333, 0.1667, 0.3788], ["Ga", 0.5, 0.5, 0.3788], ["Ga", 0.6667, 0.8333, 0.3788], ["Ga", 0.5, 0.0, 0.3788], ["Ga", 0.6667, 0.3333, 0.3788], ["Ga", 0.8333, 0.6667, 0.3788], ["Ga", 0.8333, 0.1667, 0.3788], ["N", 0.1667, 0.6667, 0.3651], ["N", 0.3333, 1.0, 0.3651], ["N", 0.1667, 0.1667, 0.3651], ["N", 0.3333, 0.5, 0.3651], ["N", 0.5, 0.8333, 0.3651], ["N", 0.5, 0.3333, 0.3651], ["N", 0.6667, 0.6667, 0.3651], ["N", 0.8333, 1.0, 0.3651], ["N", 0.6667, 0.1667, 0.3651], ["N", 0.8333, 0.5, 0.3651], ["N", 0.0, 0.8333, 0.3651], ["N", 1.0, 0.3333, 0.3651], ["H", 0.3333, 1.0, 0.3432], ["H", 0.1667, 0.1667, 0.3432], ["H", 0.3333, 0.5, 0.3432], ["H", 0.5, 0.8333, 0.3432], ["H", 0.6667, 0.6667, 0.3432], ["H", 0.6667, 0.1667, 0.3432], ["H", 0.8333, 0.5, 0.3432], ["H", 0.0, 0.8333, 0.3432], ["H", 1.0, 0.3333, 0.3432], ["Ga", 0.0038, 0.5053, 0.0017], ["Ga", 0.1688, 0.8371, 0.0019], ["Ga", 0.0072, 0.0044, 0.0016], ["Ga", 0.1704, 0.3368, 0.9981], ["Ga", 0.3305, 0.6662, 0.0007], ["Ga", 0.3366, 0.1692, 0.0008], ["Ga", 0.5018, 0.5012, 0.9963], ["Ga", 0.6578, 0.8325, 0.0027], ["Ga", 0.4996, 0.002, 0.0035], ["Ga", 0.6795, 0.3402, 0.0011], ["Ga", 0.8316, 0.6696, 0.9996], ["Ga", 0.8352, 0.1647, 0.9973], ["N", 0.168, 0.6699, 0.0155], ["N", 0.3334, 0.0025, 0.0153], ["N", 0.1712, 0.172, 0.0141], ["N", 0.3391, 0.5031, 0.0128], ["N", 0.4952, 0.8333, 0.0159], ["N", 0.5068, 0.3387, 0.0122], ["N", 0.6635, 0.6665, 0.013], ["N", 0.8333, 0.9985, 0.0128], ["N", 0.672, 0.1681, 0.0137], ["N", 0.8388, 0.5089, 0.0144], ["N", 0.999, 0.8329, 0.0139], ["N", 0.9993, 0.3332, 0.0121], ["Ga", 0.1673, 0.6672, 0.0565], ["Ga", 0.333, 0.0003, 0.0566], ["Ga", 0.1677, 0.1681, 0.0558], ["Ga", 0.3348, 0.5003, 0.0549], ["Ga", 0.4988, 0.8326, 0.0569], ["Ga", 0.501, 0.3349, 0.055], ["Ga", 0.6656, 0.6655, 0.0554], ["Ga", 0.8335, 0.0004, 0.0555], ["Ga", 0.6684, 0.1672, 0.0558], ["Ga", 0.8344, 0.5017, 0.0561], ["Ga", 0.9995, 0.8326, 0.0559], ["Ga", 1.0, 0.3326, 0.0549], ["N", 0.0, 0.5, 0.0694], ["N", 0.1667, 0.8333, 0.0694], ["N", 0.0, 0.0, 0.0694], ["N", 0.1667, 0.3333, 0.0694], ["N", 0.3333, 0.6667, 0.0694], ["N", 0.3333, 0.1667, 0.0694], ["N", 0.5, 0.5, 0.0694], ["N", 0.6667, 0.8333, 0.0694], ["N", 0.5, 0.0, 0.0694], ["N", 0.6667, 0.3333, 0.0694], ["N", 0.8333, 0.6667, 0.0694], ["N", 0.8333, 0.1667, 0.0694], ["Ga", 0.0, 0.5, 0.1114], ["Ga", 0.1667, 0.8333, 0.1114], ["Ga", 0.0, 0.0, 0.1114], ["Ga", 0.1667, 0.3333, 0.1114], ["Ga", 0.3333, 0.6667, 0.1114], ["Ga", 0.3333, 0.1667, 0.1114], ["Ga", 0.5, 0.5, 0.1114], ["Ga", 0.6667, 0.8333, 0.1114], ["Ga", 0.5, 0.0, 0.1114], ["Ga", 0.6667, 0.3333, 0.1114], ["Ga", 0.8333, 0.6667, 0.1114], ["Ga", 0.8333, 0.1667, 0.1114], ["N", 0.1667, 0.6667, 0.1251], ["N", 0.3333, 1.0, 0.1251], ["N", 0.1667, 0.1667, 0.1251], ["N", 0.3333, 0.5, 0.1251], ["N", 0.5, 0.8333, 0.1251], ["N", 0.5, 0.3333, 0.1251], ["N", 0.6667, 0.6667, 0.1251], ["N", 0.8333, 1.0, 0.1251], ["N", 0.6667, 0.1667, 0.1251], ["N", 0.8333, 0.5, 0.1251], ["N", 0.0, 0.8333, 0.1251], ["N", 1.0, 0.3333, 0.1251], ["Ga", 0.1667, 0.6667, 0.167], ["Ga", 0.3333, 1.0, 0.167], ["Ga", 0.1667, 0.1667, 0.167], ["Ga", 0.3333, 0.5, 0.167], ["Ga", 0.5, 0.8333, 0.167], ["Ga", 0.5, 0.3333, 0.167], ["Ga", 0.6667, 0.6667, 0.167], ["Ga", 0.8333, 1.0, 0.167], ["Ga", 0.6667, 0.1667, 0.167], ["Ga", 0.8333, 0.5, 0.167], ["Ga", 0.0, 0.8333, 0.167], ["Ga", 1.0, 0.3333, 0.167], ["N", 0.0, 0.5, 0.1808], ["N", 0.1667, 0.8333, 0.1808], ["N", 0.0, 0.0, 0.1808], ["N", 0.1667, 0.3333, 0.1808], ["N", 0.3333, 0.6667, 0.1808], ["N", 0.3333, 0.1667, 0.1808], ["N", 0.5, 0.5, 0.1808], ["N", 0.6667, 0.8333, 0.1808], ["N", 0.5, 0.0, 0.1808], ["N", 0.6667, 0.3333, 0.1808], ["N", 0.8333, 0.6667, 0.1808], ["N", 0.8333, 0.1667, 0.1808], ["Ga", 0.0, 0.5, 0.2227], ["Ga", 0.1667, 0.8333, 0.2227], ["Ga", 0.0, 0.0, 0.2227], ["Ga", 0.1667, 0.3333, 0.2227], ["Ga", 0.3333, 0.6667, 0.2227], ["Ga", 0.3333, 0.1667, 0.2227], ["Ga", 0.5, 0.5, 0.2227], ["Ga", 0.6667, 0.8333, 0.2227], ["Ga", 0.5, 0.0, 0.2227], ["Ga", 0.6667, 0.3333, 0.2227], ["Ga", 0.8333, 0.6667, 0.2227], ["Ga", 0.8333, 0.1667, 0.2227], ["N", 0.1667, 0.6667, 0.2364], ["N", 0.3333, 1.0, 0.2364], ["N", 0.1667, 0.1667, 0.2364], ["N", 0.3333, 0.5, 0.2364], ["N", 0.5, 0.8333, 0.2364], ["N", 0.5, 0.3333, 0.2364], ["N", 0.6667, 0.6667, 0.2364], ["N", 0.8333, 1.0, 0.2364], ["N", 0.6667, 0.1667, 0.2364], ["N", 0.8333, 0.5, 0.2364], ["N", 0.0, 0.8333, 0.2364], ["N", 1.0, 0.3333, 0.2364], ["H", 0.3333, 1.0, 0.2583], ["H", 0.1667, 0.1667, 0.2583], ["H", 0.3333, 0.5, 0.2583], ["H", 0.5, 0.8333, 0.2583], ["H", 0.6667, 0.6667, 0.2583], ["H", 0.6667, 0.1667, 0.2583], ["H", 0.8333, 0.5, 0.2583], ["H", 0.0, 0.8333, 0.2583], ["H", 1.0, 0.3333, 0.2583], ["Y", 0.6751, 0.8288, 0.7241], ["O", 0.0351, 0.5532, 0.9628], ["Si", 0.0172, 0.8605, 0.8682], ["O", 0.3501, 0.082, 0.8139], ["Si", 0.2128, 0.8614, 0.6725], ["N", 0.3653, 0.8542, 0.8371], ["O", 0.0334, 0.2196, 0.6896], ["Si", 0.3032, 0.6355, 0.7477], ["O", 0.716, 0.1927, 0.9166], ["O", 0.7928, 0.7046, 0.7217], ["O", 0.7599, 0.9324, 0.7668], ["O", 0.4026, 0.1483, 0.7261], ["Y", 0.2972, 0.4443, 0.9229], ["Y", 0.5441, 0.1966, 0.9406], ["Y", 0.7777, 0.8155, 0.8072], ["Y", 0.3221, 0.7483, 0.8826], ["Si", 0.4811, 0.8434, 0.95], ["O", 0.5914, 0.1028, 0.8256], ["Si", 0.4869, 0.5684, 0.8564], ["O", 0.616, 0.8297, 0.9626], ["O", 0.6229, 0.9621, 0.6973], ["O", 0.2591, 0.2353, 0.9108], ["Y", 0.7108, 0.5072, 0.8653], ["O", 0.0087, 0.0361, 0.6436], ["O", 0.524, 0.5049, 0.9539], ["O", 0.7144, 0.3195, 0.6382], ["O", 0.2265, 0.0046, 0.6862], ["Y", 0.034, 0.3986, 0.8606], ["O", 0.0235, 0.999, 0.9624], ["N", 0.3793, 0.3071, 0.687], ["O", 0.7996, 0.677, 0.9595], ["O", 0.6571, 0.6541, 0.8482], ["Si", 0.1447, 0.7783, 0.7704], ["O", 0.8348, 0.3953, 0.875], ["Y", 0.7029, 0.8606, 0.873], ["O", 0.1854, 0.3115, 0.6436], ["N", 0.3255, 0.6981, 0.9604], ["O", 0.831, 0.0306, 0.9067], ["Si", 0.7281, 0.2464, 0.7676], ["O", 0.9797, 0.3122, 0.9133], ["Si", 0.8377, 0.4717, 0.6522], ["N", 0.4707, 0.4447, 0.8803], ["O", 0.403, 0.522, 0.8256], ["Si", 0.173, 0.6942, 0.9491], ["O", 0.9045, 0.2061, 0.6425], ["O", 0.5984, 0.6124, 0.7828], ["O", 0.8621, 0.4232, 0.6839], ["O", 0.2626, 0.2038, 0.8559], ["O", 0.9762, 0.0634, 0.7965], ["O", 0.5054, 0.9939, 0.9634], ["Y", 0.0204, 0.8607, 0.7186], ["Y", 0.4851, 0.7934, 0.6651], ["O", 0.3735, 0.3418, 0.7871], ["Y", 0.1792, 0.0282, 0.9329], ["O", 0.9652, 0.1942, 0.7473], ["O", 0.9928, 0.5154, 0.6381], ["N", 0.6495, 0.8823, 0.8262], ["Si", 0.5428, 0.9376, 0.8356], ["Si", 0.3644, 0.2688, 0.8828], ["O", 0.1875, 0.6515, 0.7697], ["O", 0.5749, 0.3119, 0.8393], ["O", 0.4474, 0.7772, 0.743], ["O", 0.5998, 0.258, 0.7842], ["Si", 0.8761, 0.089, 0.7749], ["Si", 0.6727, 0.5872, 0.9355], ["Y", 0.6306, 0.5386, 0.6858], ["O", 0.3383, 0.1878, 0.6377], ["O", 0.4667, 0.4728, 0.6414], ["Si", 0.5215, 0.1947, 0.8142], ["O", 0.8232, 0.1963, 0.7883], ["Y", 0.7578, 0.5588, 0.758], ["O", 0.7257, 0.3481, 0.9629], ["Si", 0.0139, 0.1326, 0.7196], ["Si", 0.9819, 0.6621, 0.8227], ["O", 0.843, 0.1266, 0.9578], ["Si", 0.4373, 0.5108, 0.7918], ["Y", 0.635, 0.1902, 0.8721], ["O", 0.9164, 0.9024, 0.8511], ["O", 0.8356, 0.6257, 0.8083], ["Y", 0.0391, 0.4254, 0.7853], ["N", 0.6193, 0.9676, 0.6337], ["O", 0.069, 0.7377, 0.6872], ["O", 0.1466, 0.1271, 0.7314], ["O", 0.3252, 0.8248, 0.6875], ["O", 0.6901, 0.7116, 0.914], ["O", 0.4573, 0.1928, 0.8951], ["O", 0.1971, 0.3572, 0.9605], ["Si", 0.8472, 0.1661, 0.9238], ["O", 0.6633, 0.1393, 0.7424], ["O", 0.2921, 0.6318, 0.6434], ["Y", 0.1192, 0.5631, 0.6789], ["O", 0.5884, 0.9804, 0.8703], ["O", 0.847, 0.4099, 0.7637], ["O", 0.2157, 0.8563, 0.639], ["O", 0.1733, 0.8349, 0.9613], ["O", 0.2544, 0.9021, 0.7511], ["O", 0.0129, 0.5318, 0.8238], ["Y", 0.7053, 0.152, 0.6695], ["Y", 0.4607, 0.9809, 0.7254], ["N", 0.7893, 0.5932, 0.6473], ["O", 0.4766, 0.6904, 0.8731], ["O", 0.5005, 0.1215, 0.6801], ["O", 0.3545, 0.1507, 0.9621], ["O", 0.1827, 0.9273, 0.858], ["O", 0.1342, 0.6757, 0.9155], ["O", 0.5855, 0.4448, 0.7303], ["O", 0.0924, 0.3338, 0.8209], ["O", 0.471, 0.8555, 0.9166], ["O", 0.7118, 0.4877, 0.9158], ["Si", 0.2624, 0.9181, 0.8283], ["O", 0.8988, 0.9742, 0.7122], ["Y", 0.8248, 0.8936, 0.9412], ["Y", 0.1869, 0.2037, 0.8152], ["Si", 0.3811, 0.1534, 0.6912], ["O", 0.325, 0.5275, 0.77], ["O", 0.9918, 0.7228, 0.7564], ["Y", 0.3684, 0.3131, 0.7373], ["Y", 0.8921, 0.4541, 0.9247], ["Si", 0.3438, 0.3216, 0.6526], ["O", 0.0135, 0.8835, 0.9024], ["Si", 0.0272, 0.1807, 0.655], ["N", 0.1233, 0.8074, 0.8067], ["O", 0.5591, 0.6806, 0.6899], ["O", 0.2122, 0.5448, 0.721], ["O", 0.9594, 0.6919, 0.8578], ["O", 0.2129, 0.5164, 0.8848]]}, "structure_after_r2scan": {"lattice_angstrom": [[9.567, 5.524, 0.0], [-9.567, 5.524, 0.0], [0.0, 0.0, 46.646]], "sites_fractional": [["Ga", 0.9987, 0.5015, 0.5985], ["Ga", 0.1705, 0.8344, 0.6009], ["Ga", 0.9997, 0.9981, 0.6032], ["Ga", 0.1674, 0.3298, 0.5988], ["Ga", 0.32, 0.6553, 0.6031], ["Ga", 0.3367, 0.1642, 0.5989], ["Ga", 0.501, 0.501, 0.6018], ["Ga", 0.6592, 0.8515, 0.6031], ["Ga", 0.5099, 0.9915, 0.6024], ["Ga", 0.6685, 0.3295, 0.5995], ["Ga", 0.8235, 0.6556, 0.608], ["Ga", 0.8327, 0.1644, 0.6027], ["N", 0.1647, 0.6665, 0.5868], ["N", 0.3421, 0.9999, 0.5879], ["N", 0.1651, 0.1619, 0.5871], ["N", 0.3316, 0.496, 0.5878], ["N", 0.4846, 0.8172, 0.586], ["N", 0.5043, 0.3361, 0.5873], ["N", 0.6664, 0.6756, 0.5916], ["N", 0.8362, 0.0012, 0.5882], ["N", 0.6692, 0.1639, 0.5867], ["N", 0.8308, 0.5006, 0.5867], ["N", 0.996, 0.8285, 0.5911], ["N", 0.0012, 0.3326, 0.5878], ["Ga", 0.1678, 0.6673, 0.5455], ["Ga", 0.3356, 0.9997, 0.5461], ["Ga", 0.1657, 0.1653, 0.5455], ["Ga", 0.3338, 0.5008, 0.5459], ["Ga", 0.4978, 0.8309, 0.5455], ["Ga", 0.5013, 0.3344, 0.5456], ["Ga", 0.6678, 0.6692, 0.5479], ["Ga", 0.8337, 0.0001, 0.5464], ["Ga", 0.6669, 0.1659, 0.5456], ["Ga", 0.8327, 0.5011, 0.5457], ["Ga", 0.9981, 0.8317, 0.5476], ["Ga", 0.9994, 0.3327, 0.5457], ["N", 0.0, 0.5, 0.5321], ["N", 0.1667, 0.8333, 0.5321], ["N", 0.0, 0.0, 0.5321], ["N", 0.1667, 0.3333, 0.5321], ["N", 0.3333, 0.6667, 0.5321], ["N", 0.3333, 0.1667, 0.5321], ["N", 0.5, 0.5, 0.5321], ["N", 0.6667, 0.8333, 0.5321], ["N", 0.5, 0.0, 0.5321], ["N", 0.6667, 0.3333, 0.5321], ["N", 0.8333, 0.6667, 0.5321], ["N", 0.8333, 0.1667, 0.5321], ["Ga", 0.0, 0.5, 0.4901], ["Ga", 0.1667, 0.8333, 0.4901], ["Ga", 0.0, 0.0, 0.4901], ["Ga", 0.1667, 0.3333, 0.4901], ["Ga", 0.3333, 0.6667, 0.4901], ["Ga", 0.3333, 0.1667, 0.4901], ["Ga", 0.5, 0.5, 0.4901], ["Ga", 0.6667, 0.8333, 0.4901], ["Ga", 0.5, 0.0, 0.4901], ["Ga", 0.6667, 0.3333, 0.4901], ["Ga", 0.8333, 0.6667, 0.4901], ["Ga", 0.8333, 0.1667, 0.4901], ["N", 0.1667, 0.6667, 0.4764], ["N", 0.3333, 1.0, 0.4764], ["N", 0.1667, 0.1667, 0.4764], ["N", 0.3333, 0.5, 0.4764], ["N", 0.5, 0.8333, 0.4764], ["N", 0.5, 0.3333, 0.4764], ["N", 0.6667, 0.6667, 0.4764], ["N", 0.8333, 1.0, 0.4764], ["N", 0.6667, 0.1667, 0.4764], ["N", 0.8333, 0.5, 0.4764], ["N", 0.0, 0.8333, 0.4764], ["N", 1.0, 0.3333, 0.4764], ["Ga", 0.1667, 0.6667, 0.4345], ["Ga", 0.3333, 1.0, 0.4345], ["Ga", 0.1667, 0.1667, 0.4345], ["Ga", 0.3333, 0.5, 0.4345], ["Ga", 0.5, 0.8333, 0.4345], ["Ga", 0.5, 0.3333, 0.4345], ["Ga", 0.6667, 0.6667, 0.4345], ["Ga", 0.8333, 1.0, 0.4345], ["Ga", 0.6667, 0.1667, 0.4345], ["Ga", 0.8333, 0.5, 0.4345], ["Ga", 0.0, 0.8333, 0.4345], ["Ga", 1.0, 0.3333, 0.4345], ["N", 0.0, 0.5, 0.4207], ["N", 0.1667, 0.8333, 0.4207], ["N", 0.0, 0.0, 0.4207], ["N", 0.1667, 0.3333, 0.4207], ["N", 0.3333, 0.6667, 0.4207], ["N", 0.3333, 0.1667, 0.4207], ["N", 0.5, 0.5, 0.4207], ["N", 0.6667, 0.8333, 0.4207], ["N", 0.5, 0.0, 0.4207], ["N", 0.6667, 0.3333, 0.4207], ["N", 0.8333, 0.6667, 0.4207], ["N", 0.8333, 0.1667, 0.4207], ["Ga", 0.0, 0.5, 0.3788], ["Ga", 0.1667, 0.8333, 0.3788], ["Ga", 0.0, 0.0, 0.3788], ["Ga", 0.1667, 0.3333, 0.3788], ["Ga", 0.3333, 0.6667, 0.3788], ["Ga", 0.3333, 0.1667, 0.3788], ["Ga", 0.5, 0.5, 0.3788], ["Ga", 0.6667, 0.8333, 0.3788], ["Ga", 0.5, 0.0, 0.3788], ["Ga", 0.6667, 0.3333, 0.3788], ["Ga", 0.8333, 0.6667, 0.3788], ["Ga", 0.8333, 0.1667, 0.3788], ["N", 0.1667, 0.6667, 0.3651], ["N", 0.3333, 1.0, 0.3651], ["N", 0.1667, 0.1667, 0.3651], ["N", 0.3333, 0.5, 0.3651], ["N", 0.5, 0.8333, 0.3651], ["N", 0.5, 0.3333, 0.3651], ["N", 0.6667, 0.6667, 0.3651], ["N", 0.8333, 1.0, 0.3651], ["N", 0.6667, 0.1667, 0.3651], ["N", 0.8333, 0.5, 0.3651], ["N", 0.0, 0.8333, 0.3651], ["N", 1.0, 0.3333, 0.3651], ["H", 0.3333, 1.0, 0.3432], ["H", 0.1667, 0.1667, 0.3432], ["H", 0.3333, 0.5, 0.3432], ["H", 0.5, 0.8333, 0.3432], ["H", 0.6667, 0.6667, 0.3432], ["H", 0.6667, 0.1667, 0.3432], ["H", 0.8333, 0.5, 0.3432], ["H", 0.0, 0.8333, 0.3432], ["H", 1.0, 0.3333, 0.3432], ["Ga", 0.0019, 0.5038, 0.0016], ["Ga", 0.1674, 0.8358, 0.0018], ["Ga", 0.0056, 0.004, 0.0008], ["Ga", 0.1697, 0.3374, 0.9981], ["Ga", 0.3301, 0.6663, 0.0005], ["Ga", 0.3349, 0.1681, 0.0001], ["Ga", 0.5026, 0.4997, 0.9966], ["Ga", 0.6558, 0.8324, 0.0019], ["Ga", 0.499, 0.0026, 0.0027], ["Ga", 0.6793, 0.3403, 0.001], ["Ga", 0.8315, 0.6696, 0.9991], ["Ga", 0.8339, 0.1644, 0.9974], ["N", 0.1666, 0.6688, 0.0154], ["N", 0.3325, 0.0018, 0.0149], ["N", 0.1699, 0.1712, 0.0137], ["N", 0.3394, 0.5032, 0.0127], ["N", 0.4949, 0.8342, 0.0156], ["N", 0.5055, 0.3361, 0.0125], ["N", 0.6641, 0.6677, 0.0128], ["N", 0.8321, 0.9977, 0.0126], ["N", 0.6712, 0.1679, 0.0137], ["N", 0.8382, 0.5093, 0.0144], ["N", 0.9985, 0.8333, 0.0137], ["N", 0.9981, 0.3326, 0.0124], ["Ga", 0.1671, 0.6671, 0.0564], ["Ga", 0.3331, 0.0003, 0.0563], ["Ga", 0.1676, 0.1679, 0.0555], ["Ga", 0.3348, 0.5004, 0.0548], ["Ga", 0.4988, 0.833, 0.0566], ["Ga", 0.5006, 0.3343, 0.0549], ["Ga", 0.6657, 0.6658, 0.0551], ["Ga", 0.8333, 0.0001, 0.0552], ["Ga", 0.6682, 0.167, 0.0556], ["Ga", 0.8343, 0.5019, 0.056], ["Ga", 0.9992, 0.8327, 0.0556], ["Ga", 0.9998, 0.3326, 0.0549], ["N", 0.0, 0.5, 0.0694], ["N", 0.1667, 0.8333, 0.0694], ["N", 0.0, 0.0, 0.0694], ["N", 0.1667, 0.3333, 0.0694], ["N", 0.3333, 0.6667, 0.0694], ["N", 0.3333, 0.1667, 0.0694], ["N", 0.5, 0.5, 0.0694], ["N", 0.6667, 0.8333, 0.0694], ["N", 0.5, 0.0, 0.0694], ["N", 0.6667, 0.3333, 0.0694], ["N", 0.8333, 0.6667, 0.0694], ["N", 0.8333, 0.1667, 0.0694], ["Ga", 0.0, 0.5, 0.1114], ["Ga", 0.1667, 0.8333, 0.1114], ["Ga", 0.0, 0.0, 0.1114], ["Ga", 0.1667, 0.3333, 0.1114], ["Ga", 0.3333, 0.6667, 0.1114], ["Ga", 0.3333, 0.1667, 0.1114], ["Ga", 0.5, 0.5, 0.1114], ["Ga", 0.6667, 0.8333, 0.1114], ["Ga", 0.5, 0.0, 0.1114], ["Ga", 0.6667, 0.3333, 0.1114], ["Ga", 0.8333, 0.6667, 0.1114], ["Ga", 0.8333, 0.1667, 0.1114], ["N", 0.1667, 0.6667, 0.1251], ["N", 0.3333, 1.0, 0.1251], ["N", 0.1667, 0.1667, 0.1251], ["N", 0.3333, 0.5, 0.1251], ["N", 0.5, 0.8333, 0.1251], ["N", 0.5, 0.3333, 0.1251], ["N", 0.6667, 0.6667, 0.1251], ["N", 0.8333, 1.0, 0.1251], ["N", 0.6667, 0.1667, 0.1251], ["N", 0.8333, 0.5, 0.1251], ["N", 0.0, 0.8333, 0.1251], ["N", 1.0, 0.3333, 0.1251], ["Ga", 0.1667, 0.6667, 0.167], ["Ga", 0.3333, 1.0, 0.167], ["Ga", 0.1667, 0.1667, 0.167], ["Ga", 0.3333, 0.5, 0.167], ["Ga", 0.5, 0.8333, 0.167], ["Ga", 0.5, 0.3333, 0.167], ["Ga", 0.6667, 0.6667, 0.167], ["Ga", 0.8333, 1.0, 0.167], ["Ga", 0.6667, 0.1667, 0.167], ["Ga", 0.8333, 0.5, 0.167], ["Ga", 0.0, 0.8333, 0.167], ["Ga", 1.0, 0.3333, 0.167], ["N", 0.0, 0.5, 0.1808], ["N", 0.1667, 0.8333, 0.1808], ["N", 0.0, 0.0, 0.1808], ["N", 0.1667, 0.3333, 0.1808], ["N", 0.3333, 0.6667, 0.1808], ["N", 0.3333, 0.1667, 0.1808], ["N", 0.5, 0.5, 0.1808], ["N", 0.6667, 0.8333, 0.1808], ["N", 0.5, 0.0, 0.1808], ["N", 0.6667, 0.3333, 0.1808], ["N", 0.8333, 0.6667, 0.1808], ["N", 0.8333, 0.1667, 0.1808], ["Ga", 0.0, 0.5, 0.2227], ["Ga", 0.1667, 0.8333, 0.2227], ["Ga", 0.0, 0.0, 0.2227], ["Ga", 0.1667, 0.3333, 0.2227], ["Ga", 0.3333, 0.6667, 0.2227], ["Ga", 0.3333, 0.1667, 0.2227], ["Ga", 0.5, 0.5, 0.2227], ["Ga", 0.6667, 0.8333, 0.2227], ["Ga", 0.5, 0.0, 0.2227], ["Ga", 0.6667, 0.3333, 0.2227], ["Ga", 0.8333, 0.6667, 0.2227], ["Ga", 0.8333, 0.1667, 0.2227], ["N", 0.1667, 0.6667, 0.2364], ["N", 0.3333, 1.0, 0.2364], ["N", 0.1667, 0.1667, 0.2364], ["N", 0.3333, 0.5, 0.2364], ["N", 0.5, 0.8333, 0.2364], ["N", 0.5, 0.3333, 0.2364], ["N", 0.6667, 0.6667, 0.2364], ["N", 0.8333, 1.0, 0.2364], ["N", 0.6667, 0.1667, 0.2364], ["N", 0.8333, 0.5, 0.2364], ["N", 0.0, 0.8333, 0.2364], ["N", 1.0, 0.3333, 0.2364], ["H", 0.3333, 1.0, 0.2583], ["H", 0.1667, 0.1667, 0.2583], ["H", 0.3333, 0.5, 0.2583], ["H", 0.5, 0.8333, 0.2583], ["H", 0.6667, 0.6667, 0.2583], ["H", 0.6667, 0.1667, 0.2583], ["H", 0.8333, 0.5, 0.2583], ["H", 0.0, 0.8333, 0.2583], ["H", 1.0, 0.3333, 0.2583], ["Y", 0.6708, 0.8226, 0.7233], ["O", 0.0317, 0.548, 0.9626], ["Si", 0.0058, 0.8499, 0.8675], ["O", 0.3412, 0.0721, 0.813], ["Si", 0.2077, 0.8563, 0.672], ["N", 0.3566, 0.8476, 0.837], ["O", 0.0278, 0.2125, 0.6896], ["Si", 0.2968, 0.6274, 0.7471], ["O", 0.7137, 0.1959, 0.9169], ["O", 0.7889, 0.6992, 0.7209], ["O", 0.7464, 0.9241, 0.7662], ["O", 0.4002, 0.1424, 0.7251], ["Y", 0.225, 0.4034, 0.9182], ["Y", 0.5418, 0.2124, 0.9403], ["Y", 0.7644, 0.8058, 0.8065], ["Y", 0.3109, 0.741, 0.882], ["Si", 0.4767, 0.8465, 0.9494], ["O", 0.5828, 0.0947, 0.8251], ["Si", 0.4722, 0.559, 0.856], ["O", 0.6122, 0.8309, 0.9617], ["O", 0.6173, 0.9556, 0.6967], ["O", 0.2348, 0.2151, 0.9088], ["Y", 0.6942, 0.4965, 0.8661], ["O", 0.0047, 0.032, 0.6432], ["O", 0.5329, 0.4933, 0.9563], ["O", 0.7135, 0.3147, 0.6377], ["O", 0.2216, 0.9993, 0.6859], ["Y", 0.015, 0.3962, 0.8537], ["O", 0.0183, 0.9949, 0.9614], ["N", 0.3736, 0.301, 0.6868], ["O", 0.8042, 0.6763, 0.9588], ["O", 0.6429, 0.642, 0.848], ["Si", 0.1393, 0.7709, 0.7698], ["O", 0.8239, 0.3863, 0.8738], ["Y", 0.6919, 0.8503, 0.8727], ["O", 0.1814, 0.3074, 0.6435], ["N", 0.3233, 0.7029, 0.9609], ["O", 0.8204, 0.0264, 0.9067], ["Si", 0.7151, 0.2361, 0.7668], ["O", 0.9788, 0.3063, 0.9146], ["Si", 0.8347, 0.4671, 0.6519], ["N", 0.4511, 0.4319, 0.8791], ["O", 0.3914, 0.5185, 0.8248], ["Si", 0.1692, 0.6909, 0.9496], ["O", 0.9021, 0.2023, 0.6422], ["O", 0.5876, 0.6033, 0.7819], ["O", 0.86, 0.4184, 0.6834], ["O", 0.2496, 0.1931, 0.8542], ["O", 0.9626, 0.0509, 0.7957], ["O", 0.5039, 0.999, 0.9626], ["Y", 0.0162, 0.8524, 0.7187], ["Y", 0.4807, 0.7891, 0.6646], ["O", 0.3659, 0.3341, 0.7871], ["Y", 0.1723, 0.0137, 0.9325], ["O", 0.9557, 0.1881, 0.7473], ["O", 0.9902, 0.5124, 0.6378], ["N", 0.6376, 0.8719, 0.8261], ["Si", 0.5338, 0.93, 0.8355], ["Si", 0.3477, 0.257, 0.8818], ["O", 0.186, 0.6474, 0.7694], ["O", 0.5654, 0.3029, 0.8391], ["O", 0.4401, 0.767, 0.741], ["O", 0.5884, 0.2487, 0.7837], ["Si", 0.863, 0.0797, 0.7747], ["Si", 0.6709, 0.5811, 0.9363], ["Y", 0.6286, 0.5348, 0.6852], ["O", 0.3347, 0.1848, 0.6373], ["O", 0.4623, 0.4685, 0.641], ["Si", 0.512, 0.1859, 0.814], ["O", 0.8094, 0.1865, 0.7877], ["Y", 0.7517, 0.5526, 0.7573], ["O", 0.7274, 0.3503, 0.9629], ["Si", 0.0106, 0.1287, 0.7201], ["Si", 0.9699, 0.6565, 0.8207], ["O", 0.8372, 0.123, 0.9582], ["Si", 0.4275, 0.503, 0.7914], ["Y", 0.623, 0.1805, 0.8724], ["O", 0.9042, 0.8911, 0.8506], ["O", 0.8262, 0.6253, 0.806], ["Y", 0.0297, 0.4155, 0.7798], ["N", 0.6165, 0.9641, 0.6334], ["O", 0.0623, 0.7326, 0.686], ["O", 0.1458, 0.1302, 0.7322], ["O", 0.3173, 0.816, 0.6871], ["O", 0.6834, 0.7016, 0.9142], ["O", 0.4443, 0.186, 0.8945], ["O", 0.1884, 0.3584, 0.9605], ["Si", 0.8389, 0.1612, 0.9244], ["O", 0.6526, 0.1295, 0.7415], ["O", 0.2892, 0.6277, 0.6427], ["Y", 0.1156, 0.5587, 0.6784], ["O", 0.5836, 0.975, 0.8698], ["O", 0.8343, 0.398, 0.7614], ["O", 0.2168, 0.8546, 0.6385], ["O", 0.1646, 0.8298, 0.9612], ["O", 0.2454, 0.8947, 0.7499], ["O", 0.9946, 0.5224, 0.8189], ["Y", 0.7017, 0.1468, 0.6695], ["Y", 0.4519, 0.9712, 0.7246], ["N", 0.7843, 0.5866, 0.6464], ["O", 0.463, 0.6808, 0.8731], ["O", 0.4943, 0.1145, 0.6786], ["O", 0.3467, 0.1482, 0.9613], ["O", 0.1713, 0.9173, 0.8574], ["O", 0.1304, 0.6694, 0.9159], ["O", 0.5829, 0.4392, 0.7292], ["O", 0.082, 0.3273, 0.816], ["O", 0.46, 0.8555, 0.916], ["O", 0.7022, 0.4769, 0.9159], ["Si", 0.2526, 0.9096, 0.8279], ["O", 0.8977, 0.9695, 0.713], ["Y", 0.8194, 0.8882, 0.9403], ["Y", 0.1744, 0.1936, 0.8134], ["Si", 0.3769, 0.1484, 0.6904], ["O", 0.3181, 0.5175, 0.7684], ["O", 0.9868, 0.7085, 0.7553], ["Y", 0.3683, 0.3061, 0.7377], ["Y", 0.8898, 0.4516, 0.9239], ["Si", 0.34, 0.3179, 0.6525], ["O", 0.0026, 0.8723, 0.9017], ["Si", 0.0237, 0.1764, 0.6551], ["N", 0.1154, 0.8015, 0.8057], ["O", 0.5569, 0.6764, 0.6887], ["O", 0.1977, 0.5342, 0.7213], ["O", 0.9492, 0.682, 0.8561], ["O", 0.1858, 0.5089, 0.8797]]}, "definitions": "The barrier for holes is the channel's valence edge less the insulator's, and that for electrons is the insulator's conduction edge less the channel's. By our own rule, the glass's valence edge passes over one filled level for every 20 anions, which in oxides usually puts it 0.2 to 0.7 eV under the highest, and with nitrogen can put it further. Its conduction edge passes over up to as many empty levels that are spread over fewer than ten atoms.", "run_times": ["r²SCAN and HSE06 on the channel's crystal (4 atoms): 11 s on 16 vCPUs (Intel Xeon).", "melt, quench and vibrations of the glass with PET-MAD, 6 runs (112 atoms): 2,660 to 3,033 s each on 4 vCPUs (AMD EPYC).", "r²SCAN relaxation of the glass in the DFT code, 6 runs (112 atoms): 192 to 630 s each on 16 vCPUs (AMD EPYC, Intel Xeon).", "levels of the glass in the DFT code, once with HSE06 and twice with dielectric-dependent PBE0, 6 runs (112 atoms): 183 to 418 s each on 16 vCPUs (AMD EPYC, Intel Xeon).", "melt and quench of the insulator on the channel with PET-MAD, 10 runs (294 atoms): 1,154 to 3,158 s each on 16 vCPUs (AMD EPYC, Intel Xeon).", "r²SCAN relaxation of the stack in the DFT code, 10 runs (384 atoms): 391 to 942 s each on 16 vCPUs (AMD EPYC, Intel Xeon)."]}